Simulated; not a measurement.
{"formula": "RhP3", "space_group": "Im-3", "property": "phonon-limited electrical resistivity", "method": {"name": "An attempt at harmonic phonons and their coupling to the electrons by linear response in r²SCAN, without spin–orbit coupling, and then at the Boltzmann equation, whose result our own script scales to the converged plasma energy", "program": "dft"}, "notes": ["The DFT code relaxed the crystal again in r²SCAN, where its volume is the same. Linear response gave its harmonic phonons and their coupling to the electrons, on a mesh that stands for a supercell 14 Å wide. The electrons' smearing of 0.4 eV, with which the phonons were calculated, can hide a weak charge-density wave. For the sums over the Fermi surface, the phonons and their coupling were interpolated onto a much denser mesh."], "caution": "Some of these results are doubtful; see the notes after them.", "structure": {"cell": {"a": 8.026}, "sites": [["Rh", "8c", 0.25, 0.25, 0.25], ["P", "24g", 0, 0.1396, 0.355]], "relaxed_in": "r²SCAN", "starting_structure": "a calculated one from the Materials Project"}, "values": {"resistivity_300K_microohm_cm": null}, "ground_state": {"method": "r²SCAN", "program": "dft", "energy_above_hull_meV_per_atom": 0, "magnetic_order": "none"}, "notes_on_the_results": {"notes": ["No value is given. It is a semimetal or a poor metal, with a plasma energy of 0.8 eV in r²SCAN, whose few carriers depend too much on the functional and the mesh.", "The run's numbers follow all the same. They may be far off.", "By the Boltzmann equation, phonons give a perfect crystal 68.9 μΩ cm at 300 K.", "Carriers, in r²SCAN: a plasma energy of 0.83 eV, 0.08 states per eV per atom at the Fermi level, and a root mean square speed of 0.23 × 10⁶ m/s.", "Scattering: λ = 0.08, and λ_tr = 0.09 with each collision counted by how much it turns the current. Half of λ_tr comes from phonons under 33.9 meV. The lifetime, by Drude's formula, is 102 fs.", "In μΩ cm, the resistivity is 1207 λ_tr over the square of the plasma energy in eV, times 0.85 for how fully 300 K excites the phonons, and times 0.50 for the rest: the current favours the states that scatter least, and the bands change within kT of the Fermi level. With only the temperature and the phonons' excitation changed, as in Ziman's formula, it rises by 0.435% per K at 300 K, and falls to 5 μΩ cm at 77 K, where that formula errs high. Half of the resistivity at 77 K comes from phonons under 22.5 meV.", "The mean free path, weighted by the current, is 97.8 nm. A square wire 8 nm wide along an edge of the cubic cell would have 420 μΩ cm, if its walls scatter every electron diffusely. Wires in other directions may differ: in our two tests on cubic metals, they gave up to 7% more in NiAl, and about twice as much in ReO₃.", "By Drude's formula, the resistivity is scaled from the plasma energy on the Fermi surface's mesh to the converged one. The mean free path isn't scaled, and its change with the mesh isn't given. With an eighth of the points on the mesh for the Fermi surface, the resistivity comes out 9% lower, and the wire's differs by 13%. That is usually mostly the coarser mesh's own error, and no error bar. The full mesh's density of states is within 3% of the converged one. The phonons' own mesh wasn't refined.", "The remaining notes are on the crystal's structure and ground state.", "The ground state's bands, in r²SCAN, touch or overlap only slightly, and that functional can close a real gap."], "on_the_method": {"known_error": "In our tests it gave 0.35 to 1.6 times the measured resistivities of 37 compounds, and typically 0.85 times. Those runs had passed the checks that this one failed."}}, "run_times": {"this_property": ["r²SCAN single point, 2 runs (16 atoms): 6 s (32 k-points) and 10 s (7×7×7 k-mesh) on 4 vCPUs (AMD EPYC).", "r²SCAN relaxation (16 atoms, 6×6×6 k-mesh, 3 steps): 12 s on 16 vCPUs (AMD EPYC).", "r²SCAN DFPT electron–phonon coupling with its ground state, Boltzmann resistivity and Eliashberg equations (16 atoms, 4×4×4 k-mesh, 2×2×2 q-mesh, 12×12×12 fine k- and q-mesh): 1.7 h on 60 vCPUs (Intel Xeon).", "Together these used 104 vCPU-hours."]}}